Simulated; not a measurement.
{"kind": "the pinning of a ferroelectric domain wall by a point defect", "material": "AlN", "phase": "wurtzite (P6₃mc), whose non-polar parent has flat hexagonal layers. That phase is assumed, and needn't be the stable one, nor switch in practice", "condition": "on its own relaxed lattice", "wall": "180° wall on (21-30), an IDB* with a kink every 2½ cells, whose step moves those kinks", "defect": "Y in place of Al, neutral", "site": "at (0.333, 0.667, 0) of the non-polar parent's cell", "method": "Plane-wave PAW DFT at 0 K, with no applied field and no zero-point energy, in our DFT code, whose builds are named with the runs below. The main method is r²SCAN+rVV10, on whose forces the structures were relaxed. The periodic cell has 324 sites and two walls, and is 27 Å long. Its vectors are held at the clean cell's, midway through a step. The defect repeats every 8.2 Å along the wall, one to 123 Å², and every energy is for that area. One wall was put at 8 places, 1.0 Å apart. At each, the defect began on its own site, wherever the switching had carried that, and its diffusion wasn't searched. Deep in a domain the defect lies 8.5 Å or more from either wall. Each time DFT relaxed it, the learned potential PET-MAD then relaxed 11 shaken copies, and DFT tried the lowest other forms that it found, and those from the wall's other places, if any. A wall's stated distance leaves out any slide or lean of under a fifth of a step. At its lowest place, the host's moves and any empty site count from a clean cell whose wall lies only about there, which can shift them by 0.1 Å or more. A climbing elastic band joins each place to the next. It began on the clean wall's path, and on another too where PET-MAD found a lower one from other orders of the moving rows. The values in r²SCAN, PBEsol, LDA and HSE06 are single points on the main method's structures, stretched to each one's own lattice, which tend to agree better than separate relaxations would. Our DFT code's energies are on a shifted 2×2×1 k-mesh, at a cutoff of 540 eV (510 in HSE06). Its search for lower electronic states was on for each of those points, which were closed shells, without spin.", "numerical_checks": "For 55 cases in AlN, GaN and ZnO, a cell of 1.5 or 2 times the area, with longer columns, changed 54 bindings by 0.012 eV on average (7% of their mean size, and 0.15 eV at most, though some under 0.04 eV rose by half or more), and one by 0.22 eV, or 46% (GaN's N vacancy with a charge of +3, which took another form in the wider cell). But the barrier through the defect, less the clean wall's, fell in 46 of the 47 that have one, on average by about 100% of its mean size, and in nine enough to change its sign. For three defects in PbTiO₃, at 2.25 times the area, those two changes were 27% and 87%. For six at HfO₂'s Pbca wall, at twice the area, they were 7% and 104%, and for a charged vacancy the second changed sign. At another of HfO₂'s (010) walls three bindings fell by 8 to 38%, most for a charged vacancy that had held the wall partway through a step. So barriers, and such bindings, hold only for the cell that is named. Other walls of fluorites, and the niobates, hadn't been compared so. In 16 cases VASP's bindings on the same structures differed by 4% on average. Three times as many shaken copies changed none of 15 defects in AlN, HfO₂ and PbTiO₃ by over 1 meV, but shakes can miss a lower form altogether. Only fluorites can have had such starts, and the method says if they did. ", "series": ["The 180° wall on (21-30), an IDB* with a kink every 2½ cells, whose step moves those kinks, in AlN, on its own relaxed lattice, with a defect at (0.333, 0.667, 0) of the non-polar parent's cell, in a supercell of 324 sites, changing the defect", "The 180° wall on (21-30), an IDB* with a kink every 2½ cells, whose step moves those kinks, in AlN, with Y in place of Al, neutral, at (0.333, 0.667, 0) of the non-polar parent's cell, changing the cell's width"], "lab_check": "No measured barrier or binding energy was found, nor any directly measured wall energy, so those are unchecked. The main method met five of six marks on walls' structure and gap, which were set beforehand. At GaN's (10-10) wall one domain's Ga layers lie 7.5 pm along c from the other's N layers, against a measured 8 ± 1 (7% less), and the wall expands by 4.7 pm, against 0 ± 4, which is the miss (1.7% of the planes' spacing; Labat et al., doi:10.1021/acsnano.5b03857). That plane is lower than (11-20), as is seen. The gap there is unchanged within 0.4%, where luminescence suggests a fall of 0.55% (arXiv:1607.04036). That met its mark only barely, so small changes of a gap shouldn't be trusted. In GaN with 31% Sc, the steps between facing columns are 2% larger for the metals, and 15% smaller for N, than those imaged in a film that its authors modelled at that share (arXiv:2312.08645).", "frame": "The wall lies in the xy plane, with the domain A above it and B below, and a step moves it upwards, so that B grows. From the non-polar parent, A's cations are shifted against its anions towards +x, and B's towards −x, and at a 90° wall both towards +z as well. A row is a line of atoms along x.", "meanings": "The binding energy is how far the lowest of the wall's places lies below the defect deep in the domain that it prefers. It's about zero or negative for a defect that repels the wall. The highest climb is the largest rise from any place to a later one as the wall passes, where steps beyond those calculated are taken to have the clean barrier.", "binding_energy_eV": {"r²SCAN+rVV10": 0.082, "r²SCAN": 0.072, "PBEsol": 0.1, "LDA": 0.105, "HSE06": 0.093}, "energy_deep_in_B_less_that_deep_in_A_eV": {"r²SCAN+rVV10": 0.0, "r²SCAN": 0.0, "PBEsol": 0.0, "LDA": 0.0, "HSE06": 0.0}, "clean_wall's_barrier_eV": {"r²SCAN+rVV10": 1.518, "r²SCAN": 1.519, "PBEsol": 1.397, "LDA": 1.448, "HSE06": 1.497}, "barrier_of_the_step_through_the_defect_upwards_and_downwards_eV": {"r²SCAN+rVV10": [1.187, 1.215], "r²SCAN": [1.192, 1.219], "PBEsol": [1.09, 1.115], "LDA": [1.127, 1.153], "HSE06": [1.171, 1.199]}, "highest_climb_to_pass_the_defect_upwards_and_downwards_eV": {"r²SCAN+rVV10": [1.684, 1.631], "r²SCAN": [1.67, 1.627], "PBEsol": [1.575, 1.498], "LDA": [1.635, 1.554], "HSE06": [1.668, 1.601]}, "agreement": "The methods agree on the sign of the defect's binding energy to the wall, and span 31% of the largest value. The methods agree on the sign of the barrier of the step through the defect, as the mean of its two directions, less the clean wall's, and span 7% of the largest value. The methods agree on the sign of the highest climb to pass the defect, in the harder direction, less the clean wall's barrier, and span 19% of the largest value.", "as_the_wall_passes": {"states": ["defect deep in A", "wall 3.4 Å below the defect", "top of band 1", "wall 2.4 Å below the defect", "top of band 2", "wall 1.4 Å below the defect", "top of band 3", "wall 0.3 Å below the defect", "top of band 4", "wall 0.7 Å above the defect", "top of band 5", "wall 1.7 Å above the defect", "top of band 6", "wall 2.7 Å above the defect", "top of band 7", "wall 3.7 Å above the defect", "defect deep in B"], "energies_eV": {"r²SCAN+rVV10": [0.0, -0.061, 1.476, 0.052, 1.484, -0.082, 1.38, -0.024, 1.163, -0.052, 1.545, 0.081, 1.602, 0.082, 1.541, -0.029, 0.0], "r²SCAN": [0.0, -0.061, 1.475, 0.05, 1.485, -0.072, 1.39, -0.014, 1.178, -0.041, 1.543, 0.08, 1.598, 0.08, 1.539, -0.029, 0.0], "PBEsol": [0.0, -0.048, 1.36, 0.042, 1.347, -0.101, 1.249, -0.056, 1.034, -0.081, 1.402, 0.063, 1.475, 0.067, 1.413, -0.023, 0.0], "LDA": [0.0, -0.051, 1.409, 0.045, 1.396, -0.105, 1.292, -0.059, 1.069, -0.084, 1.459, 0.068, 1.529, 0.071, 1.465, -0.024, 0.0], "HSE06": [0.0, -0.055, 1.453, 0.046, 1.447, -0.093, 1.35, -0.039, 1.133, -0.066, 1.504, 0.073, 1.575, 0.074, 1.511, -0.026, 0.0]}}, "in_r²SCAN+rVV10": {"clean_wall_energy_mJ_per_m2": 292, "single_domain": {"lattice_Å": {"a": 3.104, "c": 4.973}, "change_of_polarisation_as_the_wall_passes_by_Berry_phases_µC_per_cm2": 269.7}, "deep_in_A": {"Y in place of Al": {"distances_to_the_nearest_counter_ions_Å": [2.16, 2.16, 2.16, 2.2, 2.91], "Bader_charge": 1.97}, "furthest_move_of_a_host_atom": "N, by 0.31 Å"}, "deep_in_B": {"Y in place of Al": {"distances_to_the_nearest_counter_ions_Å": [2.16, 2.16, 2.16, 2.2, 2.9], "Bader_charge": 1.97}, "furthest_move_of_a_host_atom": "N, by 0.31 Å"}, "at_the_lowest_of_the_wall's_places": {"Y in place of Al": {"distances_to_the_nearest_counter_ions_Å": [2.15, 2.15, 2.15, 2.28, 2.69], "Bader_charge": 1.98}, "furthest_move_of_a_host_atom": "N, by 0.33 Å"}}, "from_the_last_filled_level_to_the_first_empty_one_on_the_k-mesh_deep_in_A_deep_in_B_and_at_the_lowest_place_eV": {"r²SCAN+rVV10": [5.39, 5.39, 5.05], "HSE06": [6.15, 6.15, 5.89], "with_the_walls_and_no_defect": {"r²SCAN+rVV10": 5.4, "HSE06": 6.16}}, "structure_in_r²SCAN+rVV10": {"about": "The atoms within 3.9 Å of the defect at the lowest of the wall's places, in Å from it.", "atoms": ["Y 0.000 0.000 0.000", "N -0.441 -1.354 1.615", "N 0.236 -0.645 -2.041", "N -0.431 2.072 0.401", "N 2.278 -0.004 -0.032", "N -2.688 0.028 0.046", "Al 2.116 -0.602 -1.817", "Al -2.290 -1.218 1.463", "Al -2.282 1.880 0.373", "Al 0.247 -2.978 1.087", "Al 0.254 2.394 2.093", "Al 0.248 3.051 -1.002", "Al 0.247 -0.615 3.152", "Al -0.418 -2.331 -2.186", "Al -0.422 0.615 -3.185", "Al 2.753 -1.167 1.352", "Al 2.758 1.764 0.322", "Al -2.893 -0.577 -1.773", "N -0.315 -3.425 -0.662", "N -0.345 1.166 3.405", "N 0.143 2.357 -2.772", "N 2.145 -2.929 1.030", "N 2.153 2.349 2.034", "N 2.147 -0.584 3.060", "N 2.160 2.955 -1.001"]}, "run_times": ["r²SCAN+rVV10 relaxation of the unit cell in our DFT code, with starts or steps proposed by the learned potential PET-MAD, and its Berry phases (4 atoms): 26 s on 8 vCPUs (AMD EPYC).", "r²SCAN+rVV10 relaxations and elastic bands of a clean wall in our DFT code, with starts or steps proposed by the learned potential PET-MAD (108 atoms): 710 s on 8 vCPUs (AMD EPYC).", "r²SCAN+rVV10 single points in our DFT code, with a search for lower electronic states (108 atoms): 142 s on 8 vCPUs (AMD EPYC).", "r²SCAN+rVV10 relaxations and elastic bands of the clean wall in the defect's cell, in our DFT code, with starts or steps proposed by the learned potential PET-MAD (324 atoms): 7,435 s on 16 vCPUs (AMD EPYC).", "r²SCAN+rVV10 relaxations of the defect with the wall at one place, in our DFT code, with starts or steps proposed by the learned potential PET-MAD, 10 runs (324 atoms): 230 to 526 s each on 16 vCPUs (AMD EPYC, AMD EPYC 9755, Intel Xeon).", "r²SCAN+rVV10 relaxations in our DFT code, where the defect's forms at the wall's places differed, from each other's: 7 s on 16 vCPUs (Intel Xeon).", "r²SCAN+rVV10 elastic bands of one step of the wall, in our DFT code, with starts or steps proposed by the learned potential PET-MAD, 7 runs (324 atoms): 1,934 to 5,978 s each on 16 vCPUs (AMD EPYC, AMD EPYC 9755, Intel Xeon).", "r²SCAN+rVV10 single points in our DFT code, with a search for lower electronic states, 2 runs (324 atoms): 766 to 2,994 s each on 16 vCPUs (AMD EPYC).", "r²SCAN relaxation of the unit cell in our DFT code, with starts or steps proposed by the learned potential PET-MAD, and its Berry phases (4 atoms): 22 s on 8 vCPUs (AMD EPYC).", "r²SCAN single points in our DFT code, with a search for lower electronic states, 2 runs (324 atoms): 575 to 1,699 s each on 16 vCPUs (AMD EPYC).", "PBEsol relaxation of the unit cell in our DFT code, with starts or steps proposed by the learned potential PET-MAD, and its Berry phases (4 atoms): 20 s on 8 vCPUs (AMD EPYC).", "PBEsol single points in our DFT code, with a search for lower electronic states, 2 runs (324 atoms): 520 to 784 s each on 16 vCPUs (AMD EPYC).", "LDA relaxation of the unit cell in our DFT code, with starts or steps proposed by the learned potential PET-MAD, and its Berry phases (4 atoms): 17 s on 8 vCPUs (AMD EPYC).", "LDA single points in our DFT code, with a search for lower electronic states, 2 runs (324 atoms): 422 to 1,510 s each on 16 vCPUs (AMD EPYC, AMD EPYC 9755).", "HSE06 relaxation of the unit cell in our DFT code, with starts or steps proposed by the learned potential PET-MAD (4 atoms): 19 s on 8 vCPUs (AMD EPYC).", "HSE06 single points in our DFT code, with a search for lower electronic states (324 atoms): 206 s on one H200.", "HSE06 single points in our DFT code, with a search for lower electronic states (324 atoms): 15,322 s on 32 vCPUs (AMD EPYC)."]}